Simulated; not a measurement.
{"formula": "Co4BP3", "space_group": "Pm", "property": "relaxed structure and formation energy", "method": {"name": "r²SCAN", "program": "dft", "known_error": "On compounds other than oxides and halides in our tests, it missed measured formation enthalpies by 0.06 eV per atom and volumes by 1.6% on average. Its competing phases and elements may have used any of our builds. Put on one zero, their energies agreed within 0.13 meV per atom in nine of ten, but about one magnetic run in fifty ended in another state."}, "notes": ["A learned potential took the relaxation's first steps, and DFT finished it. No distortion of lower symmetry was looked for, except any that an order of spins or orbitals brings, so the crystal may be unstable against one.", "The hull is built from a list of measured and predicted phases of these elements, in the same method. Most of those were relaxed by a learned potential and then loosely by DFT, which in a few left the potential's cell as it was.", "In our tests the cohesive energies of 22 transition metals missed by 0.4 eV per atom on average, and a compound carries its elements' errors in proportion.", "The states at the Fermi level are averaged over about 0.1 eV.", "A label such as Co1 counts that element's sites, in the structure's order.", "Our list of phases has no other structure of this formula, so none was compared.", "r²SCAN puts the magnetic metals Cr, Fe and Co too low in energy beside many of their compounds, so one that has been made can seem unstable, most of all where that element is among its competing phases. In our tests, the formation energies of CoSb, Co₂P, Zr₂Co, HfCo₂, FeGe, FeSi and Cr₃Si lay about 0.1 to 0.2 eV per atom above measured ones, but those of Pt's alloys with Cr or Fe (CrPt₃, FePt, FePt₃ and Fe₃Pt) lay about as far below."], "structure": {"cell": {"a": 4.873, "b": 3.117, "c": 5.492, "beta": 90.39}, "sites": [["Co", "1a", 0, 0, 0], ["Co", "1a", 0.4953, 0, 0.8911], ["Co", "1b", -0.0019, 0.5, 0.3919], ["Co", "1b", 0.4908, 0.5, 0.4853], ["B", "1a", 0.3042, 0, 0.264], ["P", "1a", 0.8027, 0, 0.61], ["P", "1b", 0.1823, 0.5, 0.77], ["P", "1b", 0.6631, 0.5, 0.1251]], "relaxed_in": "r²SCAN", "before_relaxation": {"source": "a calculated one from the Open Quantum Materials Database", "space_group": "Pm", "cell": {"a": 4.923, "b": 3.139, "c": 5.54, "beta": 90.27}, "sites": [["Co", "1a", 0, 0, 0], ["Co", "1a", 0.4953, 0, 0.8889], ["Co", "1b", 0.0023, 0.5, 0.3889], ["Co", "1b", 0.4926, 0.5, 0.4825], ["B", "1a", 0.3024, 0, 0.2637], ["P", "1a", 0.803, 0, 0.6065], ["P", "1b", 0.1839, 0.5, 0.7687], ["P", "1b", 0.665, 0.5, 0.1226]]}}, "values": {"formation_energy_eV_per_atom": -0.388, "energy_above_hull_meV_per_atom": 75, "cohesive_energy_eV_per_atom": 4.79, "band_gap_eV": 0.0, "states_at_fermi_level_per_eV_per_atom": 0.18, "unenhanced_sommerfeld_coefficient_mJ_per_K2_per_mol_of_atoms": 0.42, "density_g_per_cm3": 6.76, "volume_Å3_per_atom": 10.43, "magnetic_order": "none", "dimensions_of_bonding": 3, "is_polar": true, "nearest_neighbours_Å": {"Co–B": 2.07, "Co–P": 2.15}, "neighbours": {"Co1": "1 B at 2.07 Å, 5 P (2 at 2.20, 1 at 2.34 and 2 at 2.37 Å) and 4 Co (1 at 2.49, 1 at 2.53 and 2 at 2.66 Å) [CoBP₅ octahedron, angles 69 to 107°]", "Co2": "5 P (1 at 2.16, 2 at 2.18 and 2 at 2.28 Å), 1 B at 2.26 Å and 4 Co (1 at 2.49, 1 at 2.53 and 2 at 2.72 Å) [CoP₅B octahedron, angles 68 to 105°]", "Co3 and Co4": "4 P at 2.15 to 2.28 Å, 2 B at 2.17 to 2.27 Å and 4 Co at 2.45 to 2.72 Å [CoP₄B₂ octahedron, angles 70 to 106°]", "B": "6 Co at 2.07 to 2.27 Å and 2 P at 2.47 Å", "P1 and P2": "6 Co at 2.16 to 2.34 Å and 2 P at 2.57 Å", "P3": "6 Co at 2.15 to 2.37 Å and 2 B at 2.47 Å"}, "lowest_mixture_of_other_formulas": [{"formula": "Co2P", "space_group": "Fm-3m", "share_of_atoms": 0.75, "formation_energy_eV_per_atom": -0.455, "structure_is_by_analogy": true}, {"formula": "BP", "space_group": "F-43m", "share_of_atoms": 0.25, "formation_energy_eV_per_atom": -0.484, "structure_is_from": "the Materials Project"}], "energy_above_that_mixture_meV_per_atom": 75}, "notes_on_the_results": {"notes": ["Through their 5 P, Co1 and Co2 each share a face with 1 Co, edges with 5 Co, and corners with 12 Co (Co–P–Co 71 to 134°). Through their 4 P, Co3 and Co4 each share a face with 1 Co, edges with 2 Co, and corners with 13 Co (Co–P–Co 67 to 134°). That count leaves out B.", "The formation energy is relative to ferromagnetic fcc Co (lower in r²SCAN than its usual form), α-rhombohedral B and black P (measured enthalpies usually start from red P or else from white P, which lies higher).", "The Co₂P in the mixture lies 50 meV per atom below a measured form, which is in space group Pnma (COD 9009202).", "No lower state came from starting with parallel or opposed spins.", "Its electrons could fill whole bands, but these overlap the next by at least 1.99 eV."]}, "run_times": {"relaxation_and_ground_state": ["The learned potential PET-OMat, first guess at the structure, which DFT may not use (8 atoms): 11 s on 4 vCPUs (AMD EPYC).", "r²SCAN single point, 11 runs (8 atoms): from 11 s (96 k-points, spin-polarised) to 24 s (400 k-points, spin-polarised, light settings) on 4 vCPUs (AMD EPYC), summing to 3.6 min.", "r²SCAN single point (8 atoms, 1,000 k-points): 8 s on 16 vCPUs (AMD EPYC).", "r²SCAN relaxation (8 atoms, 450 k-points, 7 steps): 12 s on 16 vCPUs (Intel Xeon).", "r²SCAN single point with band energies (8 atoms, 512 k-points, bands at 669 k-points): 17 s on 16 vCPUs (Intel Xeon).", "Together these used 25 vCPU-minutes."]}}